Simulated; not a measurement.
{"title": "Infrared bands before and after a step. H₂O(g) → OH* + H*, at the two atoms of one dimer (bare Si and bare Ge) on Si(001)-2×1", "sort": "dissociative adsorption", "process": "epitaxy on Si from the vapour, or its doping, pretreatment or contamination", "equation": "H₂O(g) → OH* + H*", "surface": "Si(001)-2×1: rows of dimers, eight to a cell. It is clean. The site is the two atoms of one dimer (Si and Ge), which are bare. In the equation, * marks a group on the surface.", "molecules": ["water"], "series": [{"series": "dissociative adsorption, as the reaction changes (crystal: Si; face: (001)-2×1; cover of the other sites: none; at the two atoms of one dimer (bare Si and bare Ge))", "what_changes": "the reaction", "here": "H₂O(g) → OH* + H*"}, {"series": "dissociative adsorption, as the site's atoms change (reaction: H₂O(g) → OH* + H*; crystal: Si; face: (001)-2×1; cover of the other sites: none; site: the two atoms of one dimer)", "what_changes": "the site's atoms", "here": "at the two atoms of one dimer (bare Si and bare Ge)"}, {"series": "dissociative adsorption, as the cover of the other sites changes (reaction: H₂O(g) → OH* + H*; crystal: Si; face: (001)-2×1; at the two atoms of one dimer (bare Si and bare Ge))", "what_changes": "the cover of the other sites", "here": "none"}, {"series": "dissociative adsorption, as the site changes (reaction: H₂O(g) → OH* + H*; crystal: Si; face: (001)-2×1; cover of the other sites: none; site's atoms: Si and Ge)", "what_changes": "the site", "here": "at the two atoms of one dimer (bare Si and bare Ge)"}], "method": {"structures": "The slab has 7 atomic layers, and was built at the bulk's r²SCAN+rVV10 lattice constants. Its lowest two layers are held, as is the underside's ending of H. The top's reconstruction and cover were chosen, and weren't tested against others. A learned potential (or in a few steps a rule) proposed the step's product, and r²SCAN+rVV10 in our DFT code relaxed it and the surface before the step. Lower forms may exist. The periodic cell is 15.37 by 15.37 Å at 90°, with about 10 Å of vacuum along z. For this record each method relaxed all but the 64 held atoms again, in that same cell, by our quasi-Newton optimiser on VASP's forces, to 0.015 eV/Å unless a doubt says otherwise.", "dft": "Plane-wave PAW DFT in VASP 6.6.1, with a cutoff of 520 eV, the single k-point (0.25, 0.25), Gaussian smearing of 0.02 eV, a dipole correction, and no spin unless a note says so. A value is r²SCAN+rVV10's unless it names another method.", "vibrations": "Each method's force constants are from central differences of its forces, at ±0.03 Å, or ±0.015 Å for an H on C, N, O, F or another H. Only the atoms whose positions are listed move: the added and the reacting groups, some other groups whose bond to H the step stretches, shortens or turns, and some of the atoms that hold them. The others are held in place, and atoms that a translation of the slab relates share their constants.", "bands": "A band gathers nearby modes with one assignment, and gives their summed intensity and their mean wavenumber, weighted by the intensities of r²SCAN+rVV10's modes. Another method's modes, and those with every moving H replaced by D, are matched by overlap, and left out where that is poor. Modes under 300 cm⁻¹ aren't given, nor the slab's own, nor most that are dark because like groups move out of phase. A band's coupling is the kinetic energy that the held neighbours would have as free masses, as a share of its own. It's stated from 4%, where the band is less sure, and the band is left out from 8%, or from 30% for a ligand's own motion. Some that are given still lie among the slab's own phonons, and would mix with them.", "assignments": "Our code makes the assignments, by each bond's share of the potential energy and the bends' kinetic energies. Shares are rough for bends, and for bonds in a ring or a bridge, so a name with a share under half is unsure too. “On” lists a group's bonded neighbours, and a dash says nothing of a bond's order. A force constant is the Cartesian one between the bond's two atoms, along the bond, and not a valence one.", "intensities": "An intensity is the usual double-harmonic one, per mole of cells, for only the named directions of the field. The normal one is from the slope of the whole cell's dipole, so it includes the slab's screening, and is that for a field in the vacuum. That slope is found from the forces in fields of ±0.1 V/Å. The in-plane one sums both directions, from PBEsol's Born charges by perturbation theory, with no dipole correction. These are rough on so few k-points, and what their sum misses zero by is taken off the slab's own heavy atoms. ", "anharmonicity": "“With anharmonicity” is an estimate for stretches of H, which takes each bond as a Morse oscillator whose exponent is from DFT's forces at ±0.06 Å, with one exponent for all of a carbon's H. It's rough for hydrogen-bonded groups."}, "known_errors": ["Against 31 measured bands of groups on semiconductors, r²SCAN+rVV10's wavenumbers (with anharmonicity for stretches of H, and otherwise harmonic) are a median 0.6% off, or 12 cm⁻¹, with 12 too high. 30 are within 6%, and the worst is 7% off. Of 23 differences of 20 cm⁻¹ or more between like bands, 23 have the right sign, and their median error is 30%. That passed our marks, which were a median of 2.5%, nine in ten within 6%, four signs in five, and differences to 50%.", "Intensities weren't checked on surfaces. In 21 measured bands of 8 small gases, r²SCAN+rVV10's are a median 18% off, and lie between 0.7 and 1.6 times the measured ones, which are themselves unsure by 10 to 20%.", "On 10 structures, letting one more shell of atoms move moved the bands above 1200 cm⁻¹ by a median of under 0.1% (at most 0.9%), and moved or split the lower ones by a median 0.7% (at most 7.4%). The former's intensities of over 10 km/mol changed by a median of under 1% (at most 87%).", "On 10 structures, a cutoff of 800 eV with finer grids (or on a metal a finer k-mesh and semicore shells) moved the bands above 1200 cm⁻¹ by a median 0.4% (at most 0.9%), and moved or split the lower ones by a median 0.2% (at most 2.1%). The former's intensities of over 10 km/mol changed by a median 3% (at most 25%).", "Wavenumbers are unscaled, and are for this one structure at rest, with its periodic images moving in phase. Overtones, Fermi resonances, line widths, temperature, other conformers and sites, and coupling to groups that are held are all left out."], "after_the_step": {"moving_atoms": "GeSiH₂O", "modes_given": "6 of 15", "bands": [{"assignment": "O–H stretch of OH on Si", "at": "O145", "modes": 1, "harmonic_per_cm": {"r²SCAN+rVV10": 3795, "rev-vdW-DF2": 3661, "PBEsol": 3683}, "with_anharmonicity_per_cm": 3605, "harmonic_with_D_per_cm": 2763, "normal_intensity_km_per_mol": {"r²SCAN+rVV10": 15, "rev-vdW-DF2": 12, "PBEsol": 12}, "in_plane_intensity_km_per_mol": {"PBEsol": 100}, "bond_Å": {"r²SCAN+rVV10": 0.962, "rev-vdW-DF2": 0.973, "PBEsol": 0.973}, "force_constant_eV_per_Å2": 49.5}, {"assignment": "Ge–H stretch of GeH on three Si", "at": "Ge12", "modes": 1, "harmonic_per_cm": {"r²SCAN+rVV10": 2079, "rev-vdW-DF2": 1985, "PBEsol": 2012}, "with_anharmonicity_per_cm": 2000, "harmonic_with_D_per_cm": 1480, "normal_intensity_km_per_mol": {"r²SCAN+rVV10": 24, "rev-vdW-DF2": 24, "PBEsol": 20}, "in_plane_intensity_km_per_mol": {"PBEsol": 65}, "bond_Å": {"r²SCAN+rVV10": 1.537, "rev-vdW-DF2": 1.552, "PBEsol": 1.546}, "force_constant_eV_per_Å2": 15.2}, {"assignment": "Si–O stretch of OH on Si", "at": "O145", "share_percent": 57, "mixed_with": "motion of the slab's own bonds (23%); bend of OH on Si (19%)", "modes": 1, "harmonic_per_cm": {"r²SCAN+rVV10": 888, "rev-vdW-DF2": 857, "PBEsol": 861}, "harmonic_with_D_per_cm": 846, "normal_intensity_km_per_mol": {"r²SCAN+rVV10": 0.6, "rev-vdW-DF2": 4.5, "PBEsol": 0.8}, "in_plane_intensity_km_per_mol": {"PBEsol": 100}, "bond_Å": {"r²SCAN+rVV10": 1.654, "rev-vdW-DF2": 1.673, "PBEsol": 1.666}, "force_constant_eV_per_Å2": 25.0}, {"assignment": "bend of OH on Si", "at": "O145", "share_percent": 44, "mixed_with": "Si–O stretch of OH on Si (41%)", "modes": 1, "harmonic_per_cm": {"r²SCAN+rVV10": 801, "rev-vdW-DF2": 774, "PBEsol": 778}, "harmonic_with_D_per_cm": 629, "normal_intensity_km_per_mol": {"r²SCAN+rVV10": 83, "rev-vdW-DF2": 70, "PBEsol": 79}, "in_plane_intensity_km_per_mol": {"PBEsol": 210}}, {"assignment": "bend of GeH on three Si", "at": "Ge12", "modes": 2, "harmonic_per_cm": {"r²SCAN+rVV10": 567, "rev-vdW-DF2": 538, "PBEsol": 541}, "range_per_cm": [545, 572], "harmonic_with_D_per_cm": 404, "normal_intensity_km_per_mol": {"r²SCAN+rVV10": 0.5, "rev-vdW-DF2": 0.6, "PBEsol": 0.4}, "in_plane_intensity_km_per_mol": {"PBEsol": 800}}], "agreement": "rev-vdW-DF2's wavenumbers lie a mean 4.0% below r²SCAN+rVV10's, and it agrees on the order of 1 of 1 pair of bands 20 to 200 cm⁻¹ apart. PBEsol's wavenumbers lie a mean 3.3% below r²SCAN+rVV10's, and it agrees on the order of 1 of 1 pair of bands 20 to 200 cm⁻¹ apart.", "positions_Å": "Si11 8.27 7.68 13.73; Ge12 10.74 7.68 13.79; O145 7.62 7.73 15.25; H146 11.35 7.68 15.20; H147 7.57 6.89 15.73"}, "difference_spectrum": {"about": "r²SCAN+rVV10's harmonic spectrum of the moving groups alone, after the step less before, for a field along the normal, with Gaussian lines 20 cm⁻¹ wide at half height. These are its largest peaks above 950 cm⁻¹ that come from the bands given, each as the km/mol of one line of the same height. A band that only shifts makes a loss beside a gain, though one of the two can be too low or too weak to be listed. Gases aren't included. Nor are any groups that were held, whose intensities can change by as much or more, as an adsorbate screens or turns them.", "peaks": [{"per_cm": 3795, "gain": 15, "mostly": "O–H stretch of OH on Si"}, {"per_cm": 2079, "gain": 24, "mostly": "Ge–H stretch of GeH on three Si"}]}, "notes": ["No bands were calculated before the step, where the reacting site has only bare atoms."], "run_times": ["r²SCAN+rVV10 relaxation in VASP, after a rough warm-up in PBEsol (147 atoms): 1,012 s on 32 vCPUs (AMD EPYC).", "r²SCAN+rVV10 force constants and dipole derivatives by finite differences in VASP, after a rough warm-up in PBEsol, 2 runs (147 atoms): 4,728 to 11,029 s each on 32 vCPUs (Intel Xeon).", "r²SCAN+rVV10 forces in two fields along the normal in VASP, after a rough warm-up in PBEsol (147 atoms): 1,127 s on 32 vCPUs (AMD EPYC).", "rev-vdW-DF2 relaxation in VASP, after a rough warm-up in PBEsol (147 atoms): 1,855 s on 16 vCPUs (AMD EPYC).", "rev-vdW-DF2 force constants and dipole derivatives by finite differences in VASP, after a rough warm-up in PBEsol (147 atoms): 14,782 s on 16 vCPUs (AMD EPYC).", "rev-vdW-DF2 forces in two fields along the normal in VASP, after a rough warm-up in PBEsol (147 atoms): 1,103 s on 16 vCPUs (AMD EPYC).", "PBEsol relaxation in VASP, after a rough warm-up in PBEsol (147 atoms): 1,136 s on 16 vCPUs (AMD EPYC).", "PBEsol force constants and dipole derivatives by finite differences in VASP, after a rough warm-up in PBEsol (147 atoms): 3,660 s on 16 vCPUs (AMD EPYC).", "PBEsol Born charges by perturbation theory in VASP, after a rough warm-up in PBEsol (147 atoms): 3,008 s on 16 vCPUs (AMD EPYC).", "PBEsol forces in two fields along the normal in VASP, after a rough warm-up in PBEsol (147 atoms): 855 s on 16 vCPUs (AMD EPYC)."]}